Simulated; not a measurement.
{"formula": "NiAlAm3S7", "space_group": "P6_3", "property": "Bader charges", "method": {"name": "r²SCAN, with Bader's analysis of the density", "program": "our DFT code", "known_error": "In our tests on over 100 crystals, our DFT code's and VASP's mean charges of an element differed by 0.01 e in the median, and by about 0.3 e at most, in perchlorates, where our DFT code's match a calculation with all the electrons."}, "notes": ["Sites are numbered by element in the order of the structure's list, and are given only where an element's atoms differ by 0.05 e or more.", "A Bader charge is not an oxidation state: in a salt it's usually smaller, and in an alloy it also counts how the atoms share the space.", "Our own script averages the atoms' charges, and gives any maximum of the density on a bond between two like atoms of a non-metal or metalloid to those atoms.", "The values leave out spin–orbit coupling.", "The remaining notes are on the crystal's structure and ground state.", "Nearly all the compounds of Am from which the hull is built are copies of like elements' compounds, so a missing competing phase is likelier than usual.", "A partly filled 5f shell has several states in r²SCAN, and a calculation can end in one that is up to 0.1 eV per atom above the lowest, with another gap and another ranking of the magnetic orders. In our tests against measurement, r²SCAN bound trivalent americium too weakly, by about 0.8 eV for each Am atom, and tetravalent by 0.4. So it can make americium divalent where it really isn't.", "The ground state's moments on americium are the spins alone, without the orbital moments that spin–orbit coupling brings. In trivalent americium, the usual kind, the orbital moment cancels the spin, so americium may really have no moment.", "r²SCAN puts the filled 5f levels of americium too high and the empty ones too low, so the real gap may be much wider than r²SCAN's.", "With spin–orbit coupling a gap in r²SCAN is usually too narrow, so it needn't be nearer the real one than the gap without.", "r²SCAN can choose the wrong magnetic order, or give one to a crystal that really has none."], "caution": "The crystal's structure or ground state is in some doubt; see the notes after the results.", "structure": {"cell": {"a": 9.761, "c": 6.23}, "sites": [["Ni", "2a", 0, 0, 0], ["Al", "2b", "1/3", "2/3", 0.0904], ["Am", "6c", 0.1459, 0.3764, 0.661], ["S", "2b", "1/3", "2/3", 0.4501], ["S", "6c", 0.0937, 0.2229, 0.2603], ["S", "6c", 0.0935, 0.573, 0.9433]], "relaxed_in": "r²SCAN", "starting_structure": "a guess, made by putting other elements into another crystal's structure, with its cell estimated from like compounds, by learned potentials and a fit to DFT's volumes"}, "values": {"mean_charges_e": {"Ni": 0.8, "Al": 2.35, "Am": 1.79, "S": -1.22}, "charges_of_unlike_sites_e": {"S1": -1.34, "S2": -1.04, "S3": -1.35}, "mean_basin_volumes_Å3": {"Ni": 10.3, "Al": 5.0, "Am": 19.9, "S": 26.0}}, "ground_state": {"method": "r²SCAN", "program": "our DFT code", "energy_above_hull_meV_per_atom": 18, "magnetic_order": "ferrimagnetic"}, "notes_on_the_results": {"notes": ["The remaining notes are on the crystal's structure and ground state.", "In its magnetic order, a distortion shifts atoms by up to 0.02 Å, which is averaged out in the structure that is given."]}, "run_times": {"this_property": ["Our DFT code, r²SCAN single point with Bader charges (24 atoms, 72 k-points, spin-polarised): 3.1 min on 16 vCPUs (Intel Xeon)."]}}